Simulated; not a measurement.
{"formula": "Sr2Ca3Bi2Cu4O12", "space_group": "I4/mmm", "property": "magnetic ground state among collinear orders", "method": {"name": "r²SCAN+rVV10", "program": "dft", "known_error": "On oxides and halides that come out as metals without a U in our tests, it told rightly whether a magnet has a net moment or is an antiferromagnet in 25 of 44, and gave moments to 32 of 38 that have no magnetic order. Its competing phases and elements may have used any of our builds. Put on one zero, their energies agreed within 0.13 meV per atom in nine of ten, but about one magnetic run in fifty ended in another state."}, "notes": ["The moments are spins alone, and a site's is that within a sphere whose radius is about 0.4 of its atom's shortest bond.", "A label such as Cu1 counts that element's sites, in the structure's order.", "The values with spin–orbit coupling rest on a further run, with no atom moved and the spins started along c. All the others leave it out.", "r²SCAN binds monovalent Cu in oxides too weakly against divalent Cu and the metal, by about 0.1 eV for each Cu atom in our test against measurement. So it makes Cu₂O unstable against CuO and Cu, though the real one is stable.", "Without a U, r²SCAN+rVV10 can turn an insulating oxide or halide with moments into a metal.", "r²SCAN+rVV10 can give a metal moments that are too large, or that the real one lacks, and can choose the wrong order."], "caution": "Some of these results are doubtful; see the notes after them.", "structure": {"cell": {"a": 3.756, "c": 43.32}, "sites": [["Sr", "4e", 0, 0, 0.1505], ["Ca", "2a", 0, 0, 0], ["Ca", "4e", 0, 0, 0.0735], ["Bi", "4e", 0, 0, 0.2853], ["Cu", "4e", 0, 0, 0.3915], ["Cu", "4e", 0, 0, 0.4633], ["O", "4e", 0, 0, 0.2131], ["O", "4e", 0, 0, 0.3322], ["O", "8g", 0, 0.5, 0.0364], ["O", "8g", 0, 0.5, 0.1091]], "relaxed_in": "r²SCAN+rVV10", "starting_structure": "a calculated one from the Materials Project"}, "values": {"magnetic_order": "antiferromagnetic", "kind_of_order_is_decided_in_this_method": true, "net_moment_μB_per_formula_unit": 0.0, "site_moments_μB": {"Cu1": [0.37, -0.37], "Cu2": [0.41, -0.41]}, "with_spin_orbit": {"sizes_of_spin_moments_μB": {"Cu": 0.39}}, "without_it_on_the_same_k_points": {"sizes_of_spin_moments_μB": {"Cu": 0.39}}, "list_of_orders": [{"order": "the ground state's order (spins opposed in all of the Cu1–Cu2 pairs at 3.11 Å, all of the Cu2–Cu2 pairs at 3.18 Å, all of the Cu1–Cu1 pairs at 3.75 Å and all of the Cu2–Cu2 pairs at 3.75 Å)", "energy_meV_per_magnetic_atom": -38}, {"order": "spins opposed in all of the Cu1–Cu2 pairs at 3.11 Å, none of the Cu2–Cu2 pairs at 3.18 Å, all of the Cu1–Cu1 pairs at 3.75 Å and all of the Cu2–Cu2 pairs at 3.75 Å", "energy_meV_per_magnetic_atom": -37}, {"order": "spins opposed in none of the Cu1–Cu2 pairs at 3.11 Å, all of the Cu2–Cu2 pairs at 3.18 Å, all of the Cu1–Cu1 pairs at 3.75 Å and all of the Cu2–Cu2 pairs at 3.75 Å", "energy_meV_per_magnetic_atom": -35}, {"order": "no moments", "energy_meV_per_magnetic_atom": 0}]}, "ground_state": {"method": "r²SCAN+rVV10", "program": "dft", "energy_above_hull_meV_per_atom": 64}, "notes_on_the_results": {"notes": ["By their coarse meshes of k-points, the list's energies can be several meV off.", "Spins are opposed in all of the Cu1–Cu2 pairs at 3.11 Å and in all of the Cu2–Cu2 pairs at 3.18 Å. The pairs that O bridges at over 140° are Cu–O–Cu at 3.76 Å (178 to 179°), all opposed.", "This is the lowest state found from 21 collinear starts. The list's distances and energies, per Cu, are from rougher runs with fewer k-points, on the structure relaxed from parallel spins. With the two compared states relaxed and with the full k-points, this state lies 25 meV per Cu below the state without moments. The list leaves out further states, from −33 up."]}}